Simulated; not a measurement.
{"formula": "GdCd4O(BO3)3", "space_group": "Cm", "property": "the band gap in LAK, TASK, mTASK or HLE17, semilocal stand-ins for a hybrid", "method": {"name": "a meta-GGA made for gaps, starting from the crystal as relaxed in r²SCAN", "program": "VASP 6.6.1", "settings": {"functional": "TASK"}, "run_in": "TASK", "in_general": "Each meta-GGA is self-consistent on the ground state's structure and magnetic order, without spin–orbit coupling. Against measured gaps, our mean signed errors for s–p semiconductors and for insulators over 4.5 eV were: TASK +0.1 and −0.5 eV, mTASK +0.4 and +0.5, LAK −0.2 and −2.4, HLE17 −0.3 and −1.7, and r²SCAN −0.6 and −2.5. All were low for oxides with empty d shells, and TASK averaged −0.7 in oxides and fluorides. VASP gives the levels, and our own scripts find the band edges. Any check in GPAW calls Libxc through a wrapper of our own for LAK and HLE17, and makes some of its PAW files afresh.", "caveats": ["In an insulator, potentials of this kind put the f levels of Gd too near the Fermi level. So a real gap that involves them usually comes out too small, and is often missing where the shell holds electrons."]}, "notes": ["In an insulator, potentials of this kind put the f levels of Gd too near the Fermi level. So a real gap that involves them usually comes out too small, and is often missing where the shell holds electrons."], "structure": {"cell": {"a": 7.934, "b": 15.711, "c": 3.528, "beta": 100.12}, "sites": [["Gd", "2a", 0.0018, 0, -0.0058], ["Cd", "4b", 0.1435, 0.3874, 0.336], ["Cd", "4b", 0.2677, 0.1842, 0.6394], ["B", "2a", 0.3752, 0, 0.7082], ["B", "4b", 0.4579, 0.3036, 0.091], ["O", "2a", 0.2011, 0, 0.5849], ["O", "2a", 0.8224, 0, 0.4209], ["O", "4b", 0.0968, 0.1435, 0.0736], ["O", "4b", 0.298, 0.3255, 0.8963], ["O", "4b", 0.4614, 0.0764, 0.7691], ["O", "4b", 0.4797, 0.232, 0.3158]], "relaxed_in": "r²SCAN", "starting_structure": "a measured one from the Crystallography Open Database"}, "values": {"band_gap_in_TASK_in_eV": 3.77, "excess_of_the_least_direct_gap_over_the_band_gap_in_TASK_in_eV": 0.11}, "notes_on_the_results": {"notes": ["Band gap in TASK, by VASP, on the structure and in the magnetic order that r²SCAN gave: 3.77 eV, indirect. The least direct gap is 3.88 eV. That is in the zone of the magnetic cell, which is twice as large as the crystal's primitive cell and folds its bands.", "Band gap in r²SCAN itself, by our DFT code in the ground state: 2.63 eV, indirect.", "Moments within atomic spheres in TASK: Gd 6.90 μB (r²SCAN has 6.84)."]}, "run_times": {"this_calculation": ["VASP, TASK ground state and band-edge search, including its r²SCAN start (36 atoms, 24 k-points, spin-polarised): 2.5 h on 16 vCPUs (AMD EPYC)."]}}